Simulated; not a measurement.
{"series": "Rh(C2H4)2(Cp)* → Rh(C2H4)(Cp)* + C2H4* (Cp is cyclopentadienyl, C5H5), on the clean faces of conductors", "what_changes": "the face", "about": "These values are gathered from the members' own records, and the series may have further members that aren't given here. A pair of members is compared in the methods that have both. The methods disagree on it if two put it in opposite orders, each by more than any stated margin, and it's otherwise too close to tell if one is within that margin. Signs are counted likewise. A percentage is null where the mean size is within the margin. Agreement between methods doesn't show that they're right.", "quantities": [{"quantity": "the reaction's energy, in eV", "methods_and_checks": ["Plane-wave PAW DFT. rev-vdW-DF2 made the structures and vibrations, from starts that learned potentials proposed, and r²SCAN+rVV10, optB88-vdW and RPBE are single points on those structures. optB88-vdW is close kin to rev-vdW-DF2, so their agreement shows little, and RPBE has no dispersion, so it binds large fragments too weakly. A star marks what is adsorbed. Each fragment is alone in its cell on a clean face, where a film that grows is crowded and rough. Energies are electronic, with no zero-point energy unless they say so. Against 9 binding energies of H, O and small molecules on Ru, Rh and Ir, derived from measurements, the mean absolute error was 0.33 eV (29% of the mean size) in rev-vdW-DF2, 0.49 (43%) in r²SCAN+rVV10, 0.33 (29%) in optB88-vdW and 0.29 (25%) in RPBE. In rev-vdW-DF2, all of them were too strong. RPBE's error is mostly that of NH₃ and two alkanes, which it binds too weakly or not at all. In rev-vdW-DF2, 7 differences between them of over 0.2 eV (0.61 on average) were 25% off, and 100% had the right sign. So rev-vdW-DF2 missed our pass mark (0.2 eV and 25%, with differences under 50% off and 85% right in sign). Trends between faces are barely tested. No measured case had a halogen, a precursor or a large ligand, or was on Mo or a compound. In all 26 whole reactions that were checked against tabulated enthalpies (of metal halides, carbonyls and RuO₄), all four methods put the way from the gaseous precursor to the film too far uphill, by a mean 1.6 to 1.9 eV a molecule (47% to 57% of the mean size). Their spread doesn't show this error, and how it's shared among the steps is unknown."], "members": [{"member": "MnP-type RhSi(011)", "note": "Rh(C2H4)2(Cp)* is taken as it lands from the gas, with no full bond from its Rh to the slab. A form with one may be much lower, and may be the one in which it lands on another face.", "rev-vdW-DF2": -1.66, "r²SCAN+rVV10": -1.84, "optB88-vdW": -1.64, "RPBE": -1.43}, {"member": "Rh(100)", "note": "Rh(C2H4)2(Cp)* has a ring that lies on the slab, and holds its Rh by only one carbon, so it's well on the way to splitting. Rh(C2H4)(Cp)* is 0.37 eV higher in rev-vdW-DF2 in the lowest pose found with no bond past the usual limit. Rh(C2H4)(Cp)* has a pose 0.18 eV lower in rev-vdW-DF2 that counts as broken, though its Rh–C distance is only 2.74 Å, so its energy depends on where a bond is taken to end.", "rev-vdW-DF2": -0.97, "r²SCAN+rVV10": -1.02, "optB88-vdW": -0.99, "RPBE": -0.92}, {"member": "Rh(111)", "note": "Rh(C2H4)2(Cp)* is taken as it lands from the gas, with no full bond from its Rh to the slab. A form with one may be much lower, and may be the one in which it lands on another face. Rh(C2H4)(Cp)* has a ring that lies on the slab, and holds its Rh by only one carbon, so it's well on the way to splitting.", "rev-vdW-DF2": -1.64, "r²SCAN+rVV10": -1.87, "optB88-vdW": -1.59, "RPBE": -0.77}, {"member": "Rh(211)", "note": "Rh(C2H4)2(Cp)* has a ring that lies on the slab, and holds its Rh by only one carbon, so it's well on the way to splitting. Rh(C2H4)(Cp)* has a ring that lies on the slab, and holds its Rh by only one carbon, so it's well on the way to splitting.", "rev-vdW-DF2": -1.43, "r²SCAN+rVV10": -1.5, "optB88-vdW": -1.4, "RPBE": -1.72}, {"member": "RhAl(110)", "note": "Rh(C2H4)2(Cp)* is taken as it lands from the gas, with no full bond from its Rh to the slab. A form with one may be much lower, and may be the one in which it lands on another face.", "r²SCAN+rVV10": -1.73, "optB88-vdW": -1.41, "RPBE": -0.61}]}, {"quantity": "the barrier, as the rise from the reactants to the highest of them, the top and the products, in eV", "methods_and_checks": ["Plane-wave PAW DFT. rev-vdW-DF2 made the structures and vibrations, from starts that learned potentials proposed, and r²SCAN+rVV10, optB88-vdW and RPBE are single points on those structures. optB88-vdW is close kin to rev-vdW-DF2, so their agreement shows little, and RPBE has no dispersion, so it binds large fragments too weakly. A star marks what is adsorbed. Each fragment is alone in its cell on a clean face, where a film that grows is crowded and rough. Energies are electronic, with no zero-point energy unless they say so. Against 15 barriers of small molecules on Ru, Rh, Ir and NiAl, derived from measurements (three are those of functionals that match molecular beams, one of them RPBE), the mean absolute error was 0.41 eV (46% of the mean size) in rev-vdW-DF2, 0.50 (55%) in r²SCAN+rVV10, 0.35 (39%) in optB88-vdW and 0.16 (18%) in RPBE. On average rev-vdW-DF2 put the 7 from the gas 0.56 eV (77%) too low, the 5 splittings on the surface 0.29 eV (31%) too low and the 3 recombinations 0.28 eV (22%) too high. In rev-vdW-DF2, 29 differences between them of over 0.2 eV (0.87 on average) were 58% off, and 86% had the right sign. So rev-vdW-DF2 missed our pass mark (0.2 eV and 25%, with differences under 50% off and 85% right in sign). RPBE met it. Trends between faces are barely tested. No measured case had a halogen, a precursor or a large ligand, or was on Mo or a silicide. In all 26 whole reactions that were checked against tabulated enthalpies (of metal halides, carbonyls and RuO₄), all four methods put the way from the gaseous precursor to the film too far uphill, by a mean 1.6 to 1.9 eV a molecule (47% to 57% of the mean size). Their spread doesn't show this error, and how it's shared among the steps is unknown."]}]}